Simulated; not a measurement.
{"formula": "AgHg2AlSe4", "space_group": "I-42m", "property": "surface energy and band edges", "of": {"face": "(0 0 1)", "termination": "half a plane of Hg, with 2 Se at 1.57 Å beneath it as cut"}, "method": {"name": "r²SCAN+rVV10 on a slab, with HSE06 for the band edges that are marked so", "program": "dft", "known_error": "In our tests on ten faces, ionisation energies were on average 0.4 eV off in HSE06 and 0.8 in r²SCAN, and up to 1.1 and 1.7 too low (MgO), and seven faces' affinities 0.3 and 0.4 eV off on average, and up to 0.9 and 1.2; the surface energy is untested."}, "notes": ["The cut leaves half of one plane on each side, and a face that ends in a whole plane can have very different values.", "The cut breaks 10.9 Hg–Se (2.66 Å) bonds per nm², for the two new faces together.", "The slab is bare and stoichiometric. A learned potential (PET-OMat) chose its cut and starting positions, from which r²SCAN+rVV10 relaxed it, with its middle held. A reconstruction may have been missed.", "The values leave out spin–orbit coupling.", "The remaining notes are on the crystal's structure and ground state.", "r²SCAN+rVV10 puts Cu's and Ag's filled d levels too high, so such a compound's gap is typically 0.6 to 1.1 eV too narrow, and can close."], "caution": "Some of these results are doubtful; see the notes after them.", "structure": {"cell": {"a": 6.065, "c": 11.549}, "sites": [["Ag", "2a", 0, 0, 0], ["Hg", "4d", 0, 0.5, 0.25], ["Al", "2b", 0, 0, 0.5], ["Se", "8i", 0.233, 0.233, 0.3857]], "relaxed_in": "r²SCAN+rVV10", "starting_structure": "a calculated one from the Alexandria database", "slab": {"atoms": 32, "thickness_A": 23.1, "surface_cell": {"a": 6.07, "b": 6.07, "gamma": 90.0}}}, "values": {"surface_energy_J_per_m2": 0.25, "ionisation_energy_eV": 5.52, "electron_affinity_eV": 5.09, "ionisation_energy_hse06_eV": 5.84, "electron_affinity_hse06_eV": 4.85, "gap_at_face_eV": 0.43, "tensile_surface_stress_averaged_over_directions_N_per_m": 0.4, "outer_atoms_move_out_from_slab_middle_A": {"Hg": -1.3}}, "ground_state": {"method": "r²SCAN+rVV10", "program": "dft", "energy_above_hull_meV_per_atom": 17, "magnetic_order": "none"}, "notes_on_the_results": {"notes": ["Relaxing moves Hg atoms by up to 1.3 Å, so the values are of a face that has rearranged, and may no longer end as it was cut."]}, "run_times": {"this_property": ["The learned potential PET-OMat, first guess at the structure, which DFT may not use (8 atoms): 15 s on 4 vCPUs (Intel Xeon).", "The learned potential PET-OMat, screening and relaxations of candidate slabs, 3 runs (at most 128 atoms): from 78 s (1 face) to 3.3 min (13 faces) on 16 vCPUs, summing to 6.1 min.", "r²SCAN+rVV10 relaxation in a fixed cell, 4 runs (cell with vacuum): from 24 s (32 atoms, 16 k-points, 2 steps) to 2.0 min (48 atoms, 8 k-points, 11 steps) on 16 vCPUs (AMD EPYC), summing to 4.2 min.", "r²SCAN+rVV10 single point, 4 runs (cell with vacuum): from 20 s (24 atoms, 25 k-points) to 47 s (48 atoms, 15 k-points) on 16 vCPUs (AMD EPYC), summing to 1.9 min.", "r²SCAN+rVV10 single point, 4 runs: from 23 s (8 atoms, 150 k-points) to 64 s (16 atoms, 105 k-points) on 4 vCPUs (AMD EPYC), summing to 2.5 min.", "r²SCAN+rVV10 single point with band energies (32 atoms, 25 k-points, bands at 16 k-points, cell with vacuum): 40 s on 16 vCPUs (AMD EPYC).", "r²SCAN+rVV10 single point with band energies, 2 runs (8 atoms, bands at 1 k-point): 9 s (75 k-points) and 12 s (5×5×5 k-mesh) on 4 vCPUs (AMD EPYC).", "HSE06 single point with band energies (8 atoms, 75 k-points, bands at 2 k-points): 49 s on 16 vCPUs (AMD EPYC).", "HSE06 single point, 2 runs: 36 s (8 atoms, 75 k-points) and 7.7 min (24 atoms, 9 k-points, cell with vacuum) on 16 vCPUs (AMD EPYC).", "Together these used 6.1 vCPU-hours.", "These runs were for 3 cuts of its faces together."]}}